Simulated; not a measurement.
{"formula": "MnPt5As", "space_group": "P4/mmm", "property": "magnetocrystalline anisotropy and orbital moments", "method": {"name": "r²SCAN with spin–orbit coupling, in the projected form, by second variation, summed by tetrahedra", "program": "dft", "known_error": "On 20 ferromagnetic metals in our tests, given their measured structures and orders, it had the measured easy direction for 16 and the anisotropy constant within a factor of two for 10, but another order can reverse its sign. r²SCAN has no unique form for spins that can tilt. On 60 random magnets with small cells, in the DFT code but with smearing, older PAW data and coarser k-meshes, the spin–orbit part in its multicollinear form, which we trust less, differed from the projected form's by a median of 21%, and had the other sign for 6. In the projected form, second variation came within 10% of self-consistent runs for 56 of the 58 of those that had both."}, "notes": ["With so heavy an element, second variation can be a third off a self-consistent result.", "The anisotropy is for 0 K, and includes the dipolar energy. We haven't tested the orbital moments against measurements.", "An element's sites are numbered as they come in the structure.", "The remaining notes are on the crystal's structure and ground state.", "r²SCAN can give a metal moments that are too large, or that the real one lacks, and can choose the wrong order."], "values": {"anisotropy_constant_MJ_per_m3": -1.64, "anisotropy_energy_meV_per_magnetic_atom": -1.1, "easy_plane_at_right_angles_to": "c", "direction_is_clear_of_the_k_point_error": true, "field_that_turns_it_out_of_the_plane_T": 8.3, "spin_magnetisation_T": 0.5, "orbital_moments_μB": {"spins along c": {"Mn": 0.026, "Pt1": 0.012, "Pt2": 0.005, "As": 0.0}, "spins along a": {"Mn": 0.028, "Pt1": 0.019, "Pt2": 0.003, "As": -0.004}}}, "measured": ["Measured: saturation moment per atom 0.5059 μB (tetragonal MgPt5As-type, powder, 1.8 K, field-dependent magnetisation)."], "structure": {"cell": {"a": 3.947, "c": 7.104}, "sites": [["Mn", "1a", 0, 0, 0], ["Pt", "1c", 0.5, 0.5, 0], ["Pt", "4i", 0, 0.5, 0.2772], ["As", "1d", 0.5, 0.5, 0.5]], "relaxed_in": "r²SCAN", "starting_structure": "a calculated one, made by putting other elements into a structure from the Materials Project or the Crystallography Open Database and relaxing it with the learned potential PET-OMat"}, "ground_state": {"method": "r²SCAN", "program": "dft", "energy_above_hull_meV_per_atom": 0, "magnetic_order": "ferromagnetic"}, "notes_on_the_results": {"notes": ["Spin–orbit coupling is added to the collinear state by second variation. In r²SCAN the spin moments within atomic spheres are Mn 4.20, Pt1 0.17, Pt2 0.10 μB.", "The spins lie in the plane at right angles to c. Along c they cost 1.13 meV per magnetic atom more, so K = −1.64 MJ/m³, to within about 0.12 from the k-points and how they are summed.", "In meV per magnetic atom, the energy along a less that along c is made of −1.07 from spin–orbit coupling in second variation with smearing, −0.01 from removing the smearing and −0.06 from the dipolar fields between the atoms (without a sample's shape). Half the change in each element's spin–orbit energy is Mn +0.08, Pt −1.30, As +0.02. That splits what two elements cause together equally between them, and would add up to the first part if second order were exact.", "Orbital moments are means over a site's atoms, projected on orthogonalised (Löwdin) atomic orbitals, in second variation, and positive where parallel to the atom's spin.", "As a magnet it has no easy axis, and so no magnetic hardness.", "The dipolar part is summed over the spin density of the run without spin–orbit coupling. It leaves out each atom's field on itself, taking an atom to be all the points that lie nearest to it.", "In its projected form, r²SCAN sees the spin density only along the direction that is being tested, so a tilt of the spins away from that direction has no exchange field.", "The finest k-mesh has 11,664 points. The directions' energies are summed on it by tetrahedra, which have no smearing but converge more slowly with the k-mesh. The density, the spin and orbital moments and the elements' shares have a Gaussian smearing of 0.1 eV. The PAW data and the cutoff, of 627 eV, are the defaults of the DFT code."]}, "run_times": {"this_property": ["r²SCAN single point (7 atoms, 432 k-points, spin-polarised): 24 s on 4 vCPUs (Intel Xeon).", "NumPy and SciPy, dipolar sum over the spin density: 3 s on 4 vCPUs (Intel Xeon).", "r²SCAN single point with force-theorem magnetic anisotropy, continued from the converged state, 2 runs (7 atoms, 432 k-points, spin-polarised): 3.2 min (3,456-point k-mesh for the non-self-consistent bands) and 11 min (11,664-point k-mesh for the non-self-consistent bands) on 4 vCPUs (Intel Xeon).", "Together these used 60 vCPU-minutes."]}}